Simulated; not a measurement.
{"formula": "KTiSnCl6", "space_group": "C2/c", "property": "effective masses", "method": {"name": "r²SCAN+U+rVV10 without spin–orbit coupling or phonons, as the bare bands' conductivity masses, averaged over each edge's carriers at 300 K", "program": "The DFT code and BoltzTraP2 26.3.1"}, "notes": ["A carrier's mass is the harmonic mean over directions.", "The distance to the next band is the least at one k-point, among the states within 0.1 eV of the edge.", "A density-of-states mass is that of one band with both spins which would hold as many carriers.", "The moments are held in their order, which a real crystal may have lost at 300 K. Another order, even of nearly the same energy, can halve or double a heavy mass.", "Values are capped at 50 mₑ. A heavier mass is only rough, and the interpolation's noise can make it far too light.", "These masses can depend strongly on the U, and with the same U two codes differed by a quarter in one of our tests. Real carriers in such a crystal may hop as small polarons, which are left out.", "Coordinates of k are in the reciprocal axes of the conventional cell.", "The remaining notes are on the crystal's structure and ground state.", "In our tests on five chlorides and bromides, the gap in r²SCAN with a U was up to 1.5 eV too narrow.", "r²SCAN+U+rVV10 can choose the wrong magnetic order, or give one to a crystal that really has none.", "A U can give moments to a compound with one d electron that really has none, as it does the metal SrVO₃, and VO₂, whose ions really pair.", "With a U, an order of the d orbitals can distort a crystal far more than it really does."], "caution": "Some of these results are doubtful; see the notes after them.", "structure": {"cell": {"a": 6.847, "b": 12.2, "c": 12.532, "beta": 90.35}, "sites": [["K", "4a", 0, 0, 0], ["Ti", "4e", 0, 0.3318, 0.25], ["Sn", "4e", 0, 0.6651, 0.25], ["Cl", "8f", 0.1294, 0.473, 0.1344], ["Cl", "8f", 0.1488, 0.1945, 0.1346], ["Cl", "8f", 0.2003, 0.1756, 0.6392]], "relaxed_in": "r²SCAN+U+rVV10 (U = 1.4 eV on Ti)", "starting_structure": "a calculated one from the Alexandria database"}, "values": {"electron_mass_mₑ": 17, "electron_masses_by_direction_mₑ": {"along a": 9.3, "along b": 18, "normal to the ab plane": "over 50"}, "electron_density_of_states_mass_mₑ": 9.0, "effective_density_of_conduction_states_at_300_K_per_cm3": 6.7e+20, "conduction_bottom_at": "near k = (0, 0.44, 0)", "distance_to_the_next_conduction_band_of_its_spin_eV": 0.0, "distance_to_the_conduction_bottom_of_the_other_spin_eV": 0.67, "hole_mass_mₑ": 3.7, "hole_masses_by_direction_mₑ": {"along a": 1.4, "along b": 12, "along c": "over 50"}, "hole_density_of_states_mass_mₑ": 6.3, "effective_density_of_valence_states_at_300_K_per_cm3": 4e+20, "valence_top_at": "zone-boundary point k = (0.5, 0.5, −0.5)", "distance_to_the_next_valence_band_of_its_spin_eV": 0.0, "distance_to_the_valence_top_of_the_other_spin_eV": 0.76}, "ground_state": {"method": "r²SCAN+U+rVV10", "program": "dft", "energy_above_hull_meV_per_atom": 34, "magnetic_order": "ferromagnetic", "kind_of_order_is_decided_in_this_method": false}, "notes_on_the_results": {"notes": ["Electrons, whose edge lies at a point near k = (0, 0.44, 0): 9.35 mₑ along a, 18.5 along b and 57 normal to the ab plane, with a harmonic mean of 16.8. Their density-of-states mass, that of one band with both spins which would hold as many carriers as all their valleys do, is 8.96 mₑ. At the edge's own wavevector, the next band of its spin lies 0.03 eV higher. Among the states within 0.1 eV of the edge, that vertical distance falls to zero. The other spin's edge lies about 0.67 eV higher.", "Holes, whose edge lies at the zone-boundary point k = (0.5, 0.5, −0.5): 1.36 mₑ along a, 12.5 along b and 470 along c, with a harmonic mean of 3.68. Their density-of-states mass, that of one band with both spins which would hold as many carriers as all their valleys do, is 6.31 mₑ. At the edge's own wavevector, the next band of its spin lies 0.01 eV lower. Among the states within 0.1 eV of the edge, that vertical distance falls to zero. The other spin's edge lies about 0.76 eV lower.", "The remaining notes are on the crystal's structure and ground state.", "The crystal's relaxation began in space group P-31c with 18 atoms in the primitive cell, and didn't keep that symmetry.", "The magnetic order is undecided, since the lowest states are too close to rank with confidence."], "on_the_method": {"known_error": "We have no test on magnets or on bands as narrow as its electrons' and holes', whose masses depend strongly on the functional and the U, and whose real carriers often hop as small polarons."}}, "run_times": {"this_property": ["r²SCAN+U+rVV10 single point with band energies, 6 runs (18 atoms, 75 k-points, spin-polarised): from 18 s (bands at 1 k-point) to 1.9 min (bands at 320 k-points) on 16 vCPUs (Intel Xeon), summing to 8.1 min.", "BoltzTraP2, band interpolation and Boltzmann transport (18 atoms, 6 bands, 446 irreducible k-points): 4 s on 4 vCPUs (AMD EPYC).", "Together these used 2.2 vCPU-hours."]}}